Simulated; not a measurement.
{"property": "capture of carriers at a defect's level", "host": "zinc-blende GaAs", "formula": "GaAs", "space_group": "F-43m", "defect": "Ga on a site of As next to Si on a site of As", "symbol": "Ga_As–Si_As", "level": "(-1/-2)", "series": ["Capture at the levels of Ga_As–Si_As in zinc-blende GaAs", "Capture at the (-1/-2) level of Ga_As in zinc-blende GaAs, alone and with a neighbouring defect", "Capture at the (-1/-2) level of Si_As in zinc-blende GaAs, alone and with a neighbouring defect"], "method": "Every value is calculated by DFT, and not measured, in our plane-wave PAW DFT code. Each is under its method's name: the screened hybrid HSE06; DD-r²SCAN, which is r²SCAN with a share of 1/ε∞ = 0.086 of unscreened exact exchange; the middle-range hybrid HISS; or plain r²SCAN, whose gap is too narrow. The cell has 216 sites, on r²SCAN's lattice, with one mean-value k-point and smooth cutoffs centred on 300 eV (HSE06 and HISS) and 360 eV (DD-r²SCAN and r²SCAN). The defect's runs and the band edges take large frozen cores for As. Each charge's start came from a search of many sites, shapes and spins in r²SCAN and HSE06, on an earlier build. HSE06 relaxed those starts. To find two states that a downhill path joins, one charge's structure is then given the other charge and relaxed. Each method relaxed both states at those spins, and followed each along the line through the minima, with closed shells kept unpolarised. Lower electronic states were searched for at both minima's structures, and not at the other points. The points take a looser SCF tolerance than the default, which moved a test's energy by under 0.2 meV. Where the carrier leaves its orbital on the defect, the difference of the two curves is extended as a straight line. Levels have Kumagai and Oba's correction (Phys. Rev. B 89, 195205), and count from that method's own band edges. The ions beyond the cell are added, as a second vibration that a point charge displaces, to the relaxation energies, Huang–Rhys factors, light, barriers and cross-sections. Cross-sections follow Alkauskas, Yan and Van de Walle (Phys. Rev. B 90, 075202), on each method's anharmonic curves. All take HSE06's electron–phonon coupling with the bands within 26 meV of the edge, uncorrected for the cell's charge, and a point charge's Sommerfeld factor at HSE06's harmonic mean mass. That analysis is by our own code. There is no spin–orbit coupling, dispersion term, vibrational entropy or narrowing of the gap by vibrations.", "lab_check": {"result": "This kind missed most of the marks that were set before it was compared with measurements. Only its levels passed. The figures are HSE06's, mostly for Si, Ge and GaN, and no gate oxide or silicon nitride was checked.", "levels": "Passed in HSE06 and DD-r²SCAN, and missed in the other two. 55 of 57 were found, and missed by 0.13 eV on average (10% of the gap), and by up to 0.67. DD-r²SCAN's missed by 0.13, HISS's by 0.18 and r²SCAN's by 0.28. Differences within a host missed by 0.14 eV, which is 90% of their mean size, though those over 0.2 eV had the right sign in 93% of pairs. The only three in oxides (Ga₂O₃ and ZnO) were all about 0.4 eV too shallow (34 to 71% of their depth). HSE06's gaps of GaN and AlN are 8% too narrow, and the other hybrids' 5 to 16% too wide. Oxides' gaps may be further off.", "relaxation_energies": "Missed. 20 were too large by 0.17 eV on average (53% of the measured mean), as an offset and not a factor, and the other hybrids' were larger still. In GaN about 0.07 eV of that comes from how the measured ones are defined. Changes within a host were good to 28%, and those over 0.1 eV had the right sign in 96% of pairs. Ten phonon energies were 37% too low, largely as they leave out the ions beyond the cell.", "light": "Missed. All 16 energies were too low, by 0.45 eV on average (17%; DD-r²SCAN's missed by 12% and HISS's by 11%) and by up to 1.3 in ZnO, though changes over 0.2 eV within a host all had the right sign. Ten widths in GaN were within 11% on average, but their order was unreliable.", "cross_sections": "Missed badly. 30 of 44 got a value. The 16 that release under three times their relaxation energy were off by a median factor of 10, and by up to 10⁵. The other 14 were off by a median factor of about 6,000, and by up to 10¹⁰ or more, nearly all too low, as were all 7 at attractive centres.", "barriers": "Missed. The cross-sections' own had a value for only 11, which missed by 0.02 eV on average, or as much as their size. Of the 16 classical barriers on the curves, 8 were under 0.1 eV, and the rest were 0.12 to 2.3 eV. So a high barrier or a small cross-section here doesn't show that the real capture is slow."}, "known_error": "A random sample, of 69 levels of 25 defects, was repeated in HSE06 in a cell about twice as large, at one k-point. In gaps over 2 eV the levels moved by 0.3% of the gap on average, the relaxation energies by 1.5% of their mean and the barriers by 5% of theirs. In narrower gaps those were 1.3%, 7% and 27%, the last mostly in a few cases. Cross-sections typically moved under twofold, but at worst by over 10⁵ (in Ge). By the later, fuller set of those repeats, about one in nine distances between the minima, and one in seven Huang–Rhys factors, moved by 10% or more. Searching 26 crossings in all coordinates changed their barriers by about 20% of their mean, and lowered 5 by over 0.1 eV. In a small cell, VASP's HSE06 repeated 172 sums of the two relaxation energies to 0.3% of their mean in the wider gaps, and to 0.5% in the narrower. In one more it ended in another electronic state, and was 55% higher. A barrier that rests on an extended curve is rough. Searching 61 defects again, with three times the random moves, found a lower state at 7 of their 183 stable charges (4%).", "definitions": "Q is the mass-weighted distance along the straight line from the higher charge's minimum (x = 0) to the lower's (x = 1). A charge's relaxation energy is its energy at the other's structure above its own minimum. Its phonon energy is from the cell's curvature along Q about that minimum, and its Huang–Rhys factor counts the phonons in its relaxation. A barrier on the curves is the least classical energy at which the two states meet, with the carrier at its band's edge. Tunnelling or a crossing off the line can make a real activation energy far lower, and a repulsive centre's field adds to it. Marcus's is (released − λ)²/4λ, for the mean relaxation energy λ, where the two are within twofold. A capture is inverted if it releases more than the final charge's relaxation energy. Light's energies are vertical ones, between the level and that band's edge. They're given where they lie in the gap and both charges keep the carrier on the defect, and don't show that it glows. A width is at half height, for a Gaussian. It takes one vibration along the line for all those in the cell, and so is narrower than they would give wherever soft and stiff ones both take part. A cross-section is for direct capture by many phonons alone, into one final structure, and is the coefficient over √(3kT/m), with the density-of-states mass. It leaves out capture through excited or hydrogen-like states, other vibrations, Auger capture and light, so a real one can be far larger. The carrier is taken to be in its band, though many oxides trap holes by themselves. A host's atom between the sites, with an empty site beside it, has sometimes just swung aside by about 1 Å, with its bonds whole. A small v is a vacancy.", "notes_with_values_in_HSE06_unless_they_name_another_method": ["Some of these results are doubtful; see the notes after them."], "band_gap_eV": {"HSE06": 1.35, "DD-r²SCAN": 1.35, "HISS": 1.72, "r²SCAN": 0.96}, "level_above_valence_band_eV": {"HSE06": 0.88, "DD-r²SCAN": 0.8, "HISS": 1.05, "r²SCAN": 0.62}, "distance_between_the_minima_u½Å": {"HSE06": 3.2, "DD-r²SCAN": 2.87, "HISS": 3.77, "r²SCAN": 2.43}, "longest_move_of_an_atom_Å": {"HSE06": 0.27, "DD-r²SCAN": 0.23, "HISS": 0.34, "r²SCAN": 0.14}, "part_of_each_relaxation_energy_from_ions_beyond_the_cell_eV": 0.01, "states": [{"charge": -1, "net_spin_μB": 0, "structure_in_HSE06": "One Si lies on a 4-fold site of As, with 4 Ga at 2.36 to 2.44 Å. One Ga lies on a 4-fold site of As, with 4 Ga at 2.39 to 2.99 Å. Those two atoms are 4.07 Å apart.", "relaxation_energy_eV": {"HSE06": 0.24, "DD-r²SCAN": 0.18, "HISS": 0.34, "r²SCAN": 0.14}, "phonon_energy_meV": {"HSE06": 13, "DD-r²SCAN": 13, "HISS": 14, "r²SCAN": 13}, "Huang_Rhys_factor": {"HSE06": 17.0, "DD-r²SCAN": 14.0, "HISS": 23.0, "r²SCAN": 9.6}}, {"charge": -2, "net_spin_μB": 1, "structure_in_HSE06": "One Si lies on a 4-fold site of As, with 4 Ga at 2.38 to 2.40 Å. One Ga lies on a 4-fold site of As, with 4 Ga at 2.39 to 2.55 Å. Those two atoms are 3.96 Å apart.", "relaxation_energy_eV": {"HSE06": 0.39, "DD-r²SCAN": 0.33, "HISS": 0.53, "r²SCAN": 0.19}, "phonon_energy_meV": {"HSE06": 20, "DD-r²SCAN": 20, "HISS": 21, "r²SCAN": 16}, "Huang_Rhys_factor": {"HSE06": 19.0, "DD-r²SCAN": 16.0, "HISS": 25.0, "r²SCAN": 11.0}}], "electron_capture": {"reaction": "Ga_As–Si_As(-1) + e⁻ → Ga_As–Si_As(-2)", "centre": "repulsive", "energy_released_eV": {"HSE06": 0.47, "DD-r²SCAN": 0.55, "HISS": 0.67, "r²SCAN": 0.34}, "barrier_rests_on_an_extended_curve_in": "HSE06 and HISS", "barrier_on_the_curves_eV": {"HSE06": 0.0, "DD-r²SCAN": 0.02, "HISS": 0.01, "r²SCAN": 0.02}, "Marcus's_barrier_eV": {"HSE06": 0.02, "DD-r²SCAN": 0.08, "HISS": 0.03, "r²SCAN": 0.05}, "emitted_light_eV": {"HSE06": 0.08, "DD-r²SCAN": 0.22, "HISS": 0.14, "r²SCAN": 0.15}, "absorbed_light_that_frees_the_carrier_eV": {"HSE06": 0.71, "DD-r²SCAN": 0.74, "HISS": 1.01, "r²SCAN": 0.47}, "doubts_on_the_cross_section": "The coupling along the line is very weak, as it is where symmetry forbids it, so other vibrations, or a band just past the edge, may carry the capture.", "direct_multiphonon_cross_section_at_300_K_cm²": {"HSE06": 1.1e-17, "DD-r²SCAN": 6e-18, "HISS": 1.2e-17, "r²SCAN": 6.6e-18}, "its_range_among_the_hybrids_in_decades": 0.3, "in_HSE06": {"coupling_eV_per_u½Å": 0.0013, "coupling_taken_at": "Ga_As–Si_As(-2)", "Sommerfeld_factor_at_300_K": 0.24, "coefficient_at_300_K_cm³_per_s": 5.2e-10, "cross_section_cm²": {"150 K": 1.1e-17, "450 K": 9.9e-18}, "its_activation_energy_near_300_K_eV": 0.0}}, "hole_capture": {"reaction": "Ga_As–Si_As(-2) + h⁺ → Ga_As–Si_As(-1)", "centre": "attractive", "energy_released_eV": {"HSE06": 0.88, "DD-r²SCAN": 0.8, "HISS": 1.05, "r²SCAN": 0.62}, "barrier_rests_on_an_extended_curve_in": "r²SCAN", "barrier_on_the_curves_eV": {"HSE06": "not found, as the level stops moving", "DD-r²SCAN": "not found, as too few points count", "HISS": "not found, as too few points count", "r²SCAN": "0.6 to 1.3, by where the extension begins"}, "Marcus's_barrier_eV": {"HSE06": 0.25, "DD-r²SCAN": 0.28, "HISS": 0.22, "r²SCAN": 0.32}, "emitted_light_eV": {"HSE06": 0.64, "DD-r²SCAN": 0.61, "HISS": 0.71, "r²SCAN": 0.48}, "its_width_at_0_K_eV": {"HSE06": 0.12, "DD-r²SCAN": 0.11, "HISS": 0.14, "r²SCAN": 0.1}, "absorbed_light_that_frees_the_carrier_eV": {"HSE06": 1.27, "DD-r²SCAN": 1.13, "HISS": 1.58, "r²SCAN": 0.81}, "no_cross_section": "The curves give none."}, "agreement_between_methods": {"the_level_lies": {"in the gap's upper half": "HSE06, DD-r²SCAN, HISS and r²SCAN"}, "the_electron's_capture_is": {"inverted": "HSE06, DD-r²SCAN, HISS and r²SCAN"}, "the_hole's_capture_is": {"inverted": "HSE06, DD-r²SCAN, HISS and r²SCAN"}, "range_of_λ_among_the_hybrids_as_percent_of_its_mean": 53}, "atoms_in_HSE06": {"orbital_that_takes_the_carrier": "By Löwdin's projections at x = 0.5 and one k-point, which can make like atoms differ, it has 23% on Ga1 (mostly p), 22% on Ga2 (mostly p) and 6% on Si1 (mostly p), and 9% on the half of the atoms that is furthest from the defect.", "bonds_and_near_distances_that_change_most_Å_from_-1_to_-2": ["Ga2–Ga1 2.993 → 2.547", "Ga8–Si1 2.443 → 2.397", "Ga2–As2 2.421 → 2.460", "Ga2–As1 2.424 → 2.461", "Ga2–Si1 2.363 → 2.395", "As1–Ga9 2.481 → 2.450"], "columns": "atom | place at x = 0, in Å from the defect's middle | move to x = 1, in Å | moments at x = 0 and 1, in μB | Bader charges likewise", "nearest_atoms": ["Si1 | -0.04 -1.44 -1.44 | -0.07 -0.02 -0.02 | 0.00 0.09 | -0.28 -0.27", "Ga1 | 0.04 1.44 1.44 | -0.12 -0.09 -0.09 | 0.00 0.22 | 0.03 -0.03", "Ga2 | -1.73 -0.27 -0.28 | 0.16 0.15 0.16 | 0.00 0.21 | 0.48 0.44", "Ga3 | 1.28 -0.07 -2.88 | -0.02 -0.02 0.03 | 0.00 0.00 | 0.66 0.64", "Ga4 | 1.28 -2.88 -0.06 | -0.02 0.03 -0.03 | 0.00 0.00 | 0.66 0.64", "Ga5 | 1.28 -0.14 2.73 | -0.03 0.06 -0.03 | 0.00 0.01 | 0.54 0.53", "Ga6 | 1.28 2.71 -0.16 | -0.02 -0.01 0.07 | 0.00 0.02 | 0.53 0.53", "Ga7 | -1.65 2.66 2.67 | 0.06 0.01 0.01 | 0.00 0.06 | 0.53 0.54", "Ga8 | -1.51 -2.81 -2.81 | 0.01 -0.02 -0.02 | 0.00 0.04 | 0.65 0.63", "As1 | -2.99 -1.48 1.40 | 0.01 0.00 -0.04 | 0.00 0.03 | -0.82 -0.82", "As2 | -3.00 1.40 -1.49 | 0.01 -0.04 0.01 | 0.00 0.02 | -0.82 -0.82", "Ga9 | -4.39 -2.92 -0.06 | 0.01 0.00 0.00 | 0.00 0.01 | 0.80 0.80"]}, "curves_in_HSE06": {"columns": "x | Q in u½Å | the cell's energy in eV above its own minimum, of Ga_As–Si_As(-1) | of Ga_As–Si_As(-2). Brackets mark a point that the curve leaves out, as one charge's electrons are changing their state there or before it, and a dash one that wasn't obtained.", "points": ["-3.14 | -10.06 | 2.599 | –", "-2.35 | -7.54 | 1.412 | –", "-1.60 | -5.12 | 0.621 | (1.677)", "-0.81 | -2.58 | 0.150 | (1.015)", "0.00 | 0.00 | 0.000 | 0.379", "0.25 | 0.80 | 0.013 | 0.227", "0.50 | 1.60 | 0.054 | 0.108", "0.75 | 2.40 | 0.121 | 0.029", "1.00 | 3.20 | 0.220 | 0.000", "1.56 | 5.00 | 0.605 | 0.188", "1.97 | 6.30 | (1.152) | 0.685", "2.28 | 7.31 | – | 1.505", "2.54 | 8.14 | – | 2.685"]}, "host_crystal": {"primitive_cell_Å": ["2.8340 -2.8341 0.0000", "-2.8340 0.0000 -2.8340", "2.8340 2.8341 0.0000"], "supercell_matrix": [[3, 6, 3], [3, 0, 3], [3, 0, -3]], "nearest_image_Å": 17, "means_over_directions_in_r²SCAN": {"optical_permittivity": 11.67, "static_permittivity": 13.6, "mean_longitudinal_optical_phonon_meV": 36}, "masses_of_one_band_and_valley_in_HSE06": {"electron": {"density_of_states": 0.061, "harmonic_mean": 0.061}, "hole": {"density_of_states": 0.58, "harmonic_mean": 0.13}}}, "notes_on_the_results": {"notes_with_values_in_HSE06_unless_they_name_another_method": ["In the search for starts this pair at -2 lay above its separated parts at every Fermi level, so there it isn't bound, and would last only while they can't move.", "In HSE06 the level stops moving along the line before it reaches the valence band. An excited state, which an extended curve may follow, or other motions could still take it there, so this doesn't show that holes are captured slowly.", "In this host bonds that should be equal can come out slightly unequal. "]}, "run_times": ["HSE06 relaxation and search for lower electronic states in our DFT code, 3 runs (216 atoms): 26 to 49 s each on one H100.", "HSE06 in our DFT code: both charges' relaxations, the points of both curves, and the searches for lower electronic states (216 atoms): 237 s on one H100.", "HSE06 relaxation of the perfect supercell, and band edges in the primitive cell, in our DFT code (216 atoms): 13 s on one H200.", "HSE06 electron–phonon couplings with the band edges in our DFT code (216 atoms): 184 s on one H100.", "DD-r²SCAN in our DFT code: both charges' relaxations, the points of both curves, and the searches for lower electronic states (216 atoms): 368 s on one H100.", "DD-r²SCAN relaxation of the perfect supercell, and band edges in the primitive cell, in our DFT code (216 atoms): 17 s on one H100.", "HISS in our DFT code: both charges' relaxations, the points of both curves, and the searches for lower electronic states (216 atoms): 285 s on one H100.", "HISS relaxation of the perfect supercell, and band edges in the primitive cell, in our DFT code (216 atoms): 24 s on one H100.", "r²SCAN in our DFT code: both charges' relaxations, the points of both curves, and the searches for lower electronic states (216 atoms): 2,583 s on 32 vCPUs (AMD EPYC 9755).", "r²SCAN relaxation of the perfect supercell, and band edges in the primitive cell, in our DFT code (216 atoms): 34 s on 32 vCPUs (AMD EPYC)."]}